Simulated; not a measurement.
{"formula": "Al3BC", "space_group": "P6_3/mmc", "property": "electric field gradients and quadrupole couplings", "method": {"name": "r²SCAN", "program": "dft", "known_error": "In our tests on 74 crystals, 83 quadrupole couplings of various elements lay typically 10% from the measured ones, and within 25% four times in five, though small ones can be far off."}, "notes": ["The gradients are for atoms at rest. Vzz is the tensor's principal value of largest size. A coupling is the size of eQVzz/h, for the isotope's tabulated quadrupole moment Q (Stone, IAEA, INDC(NDS)-0833, 2021). A site's number counts its element's sites in the structure's order."], "caution": "The crystal's structure or ground state is in some doubt; see the notes after the results.", "values": {"sites": {"Al1": {"Vzz_1e21_V_per_m2": 5.6, "asymmetry": 0.0, "Vzz_axis": "along c", "isotope": "27Al", "quadrupole_coupling_size_MHz": 19.8, "highest_NQR_line_MHz": 5.95}, "Al2": {"Vzz_1e21_V_per_m2": -0.94, "asymmetry": 0.0, "Vzz_axis": "along c (towards a neighbouring C)", "isotope": "27Al", "quadrupole_coupling_size_MHz": 3.33, "highest_NQR_line_MHz": 1.0}, "B": {"Vzz_1e21_V_per_m2": 0.55, "asymmetry": 0.0, "isotope": "11B", "quadrupole_coupling_size_MHz": 0.538, "highest_NQR_line_MHz": 0.269}, "C": {"Vzz_1e21_V_per_m2": 0.13, "asymmetry": 0.0}}}, "structure": {"cell": {"a": 3.486, "c": 11.474}, "sites": [["Al", "2b", 0, 0, 0.25], ["Al", "4f", "1/3", "2/3", 0.0757], ["B", "2a", 0, 0, 0], ["C", "2c", "1/3", "2/3", 0.25]], "relaxed_in": "r²SCAN", "starting_structure": "a calculated one from the Materials Project"}, "ground_state": {"method": "r²SCAN", "program": "dft", "energy_above_hull_meV_per_atom": 8, "magnetic_order": "none"}, "notes_on_the_results": {"notes": ["By Löwdin's projections, Al1's p orbital along the axis of Vzz holds 0.45 electrons, and the two across it 0.51 each on average; Al2's p orbital along the axis of Vzz holds 0.55 electrons, and the two across it 0.56 each on average. These counts move charge from anions to cations, so they compare only between sites with like neighbours, and to about 0.03 electron. In our tests an imbalance of under 0.2 electron followed the gradient poorly.", "The remaining notes are on the crystal's structure and ground state.", "The crystal lies 8 meV per atom above another structure of this formula, one from our own calculations in space group Pnma.", "At its size, the gap in r²SCAN is typically 20 to 40% too narrow, by our tests, and can be under half the real one."]}, "run_times": {"this_property": ["r²SCAN single point with electric field gradients (10 atoms, 484 k-points): 5 s on 4 vCPUs (AMD EPYC).", "r²SCAN single point (10 atoms, 484 k-points): 5 s on 4 vCPUs (AMD EPYC).", "Together these used 40 vCPU-seconds."]}}